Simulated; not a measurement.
{"formula": "Ti12NbSn3", "space_group": "Pmmm", "property": "magnetic ground state among collinear orders", "method": {"name": "r²SCAN", "program": "dft", "known_error": "On metals with no moment on V to Ni or in an f shell in our tests, it told rightly whether a magnet has a net moment or is an antiferromagnet in 4 of 7, gave moments to 7 of 18 that have no magnetic order, and made weak magnets' moments several times too large. Its competing phases and elements may have used any of our builds. Put on one zero, their energies agreed within 0.13 meV per atom in nine of ten, but about one magnetic run in fifty ended in another state."}, "notes": ["The moments are spins alone, and a site's is that within a sphere whose radius is about 0.4 of its atom's shortest bond.", "A label such as Ti1 counts that element's sites, in the structure's order.", "The values with spin–orbit coupling rest on a further run, with no atom moved and the spins started along c. All the others leave it out.", "The polarisation is averaged over about 0.1 eV.", "r²SCAN can give a metal moments that are too large, or that the real one lacks, and can choose the wrong order."], "caution": "Some of these results are doubtful; see the notes after them.", "values": {"magnetic_order": "ferrimagnetic", "kind_of_order_is_decided_in_this_method": false, "net_moment_μB_per_formula_unit": 5.52, "magnetisation_T": 0.22, "site_moments_μB": {"Ti1": 0.43, "Ti2": 0.23, "Ti3": -0.42, "Ti4": 0.52, "Ti5": 0.57, "Nb": 0.07, "Sn1": -0.05, "Sn2": -0.03}, "spin_polarisation_at_fermi_level_percent": 20, "with_spin_orbit": {"sizes_of_spin_moments_μB": {"Ti": {"from": 0.22, "to": 0.58}}, "net_spin_moment_μB_per_formula_unit": 5.6}, "without_it_on_the_same_k_points": {"sizes_of_spin_moments_μB": {"Ti": {"from": 0.22, "to": 0.58}}, "net_spin_moment_μB_per_formula_unit": 5.6}, "list_of_orders": [{"order": "the ground state's order (spins opposed in none of the Ti4–Ti4 pairs at 2.50 Å, none of the Ti5–Ti5 pairs at 2.64 Å, all of the Ti3–Ti4 pairs at 2.64 Å, none of the Ti1–Ti5 pairs at 3.11 Å and all of the Ti3–Ti5 pairs at 3.18 Å)", "energy_meV_per_magnetic_atom": 0}, {"order": "spins opposed in none of the Ti4–Ti4 pairs at 2.50 Å, none of the Ti5–Ti5 pairs at 2.64 Å, all of the Ti3–Ti4 pairs at 2.64 Å, all of the Ti1–Ti5 pairs at 3.11 Å and all of the Ti3–Ti5 pairs at 3.18 Å", "energy_meV_per_magnetic_atom": 3.2}, {"order": "spins opposed in all of the Ti4–Ti4 pairs at 2.50 Å, none of the Ti5–Ti5 pairs at 2.64 Å and none of the Ti1–Ti5 pairs at 3.11 Å (0.6 μB on only 2/3 of the Ti)", "energy_meV_per_magnetic_atom": 3.4}]}, "structure": {"cell": {"a": 5.246, "b": 5.28, "c": 10.382}, "sites": [["Ti", "2i", 0.2529, 0, 0], ["Ti", "2j", 0.2519, 0, 0.5], ["Ti", "2r", 0, 0.5, 0.1249], ["Ti", "2r", 0, 0.5, 0.3794], ["Ti", "4v", 0.5, 0.2498, 0.2411], ["Nb", "1f", 0.5, 0.5, 0], ["Sn", "1h", 0.5, 0.5, 0.5], ["Sn", "2q", 0, 0, 0.252]], "relaxed_in": "r²SCAN", "starting_structure": "a calculated one from the Alexandria database"}, "ground_state": {"method": "r²SCAN", "program": "dft", "energy_above_hull_meV_per_atom": 30}, "notes_on_the_results": {"notes": ["By their coarse meshes of k-points, the list's energies can be several meV off.", "The magnetic order is undecided, since the lowest states are too close to rank with confidence. One of them has opposed spins and no net moment, and the values are for another. Spins are parallel out to 2.59 Å, and opposed in all of the Ti3–Ti4 pairs at 2.64 Å and in none of the Ti1–Ti1 pairs at 2.65 Å. That leaves out the Ti atoms with smaller moments.", "This is the lowest state found from 53 collinear starts. The list's distances and energies, per magnetic atom, are from rougher runs with fewer k-points, on the structure relaxed from parallel spins. Some spins of a parallel start turned over by themselves, so there is no relaxed parallel state to compare with. One of the rougher runs did end with its spins parallel (0.4 to 0.7 μB on Ti), at +8.0 on the list's scale. The list leaves out further states, from +5.9 up. The atoms that count as magnetic here are 5/6 of the Ti."]}}